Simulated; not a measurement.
{"formula": "Cs4U3Si4O17", "space_group": "Cm", "property": "orbital make-up of the electronic states", "method": {"name": "r²SCAN+U (U = 1 eV on uranium), with Löwdin's projections of the states", "program": "dft", "known_error": "We haven't tested it with a U on an f shell, and without a U another choice of orbitals often changes a share by 10 to 60% of itself, and typically moves a centre by 0.1 eV, or by 0.3 for an early metal's d and 0.7 for a metal's p."}, "notes": ["The DFT code projects the states on free atoms' orbitals, made orthogonal by Löwdin's method, and our own script averages over energy, so counts and shares are approximate.", "A shell's centre is the mean energy of the middle 80% of its filled states, over all its element's atoms, and its marks are the means around their 10% and 90% points. Its count includes its share of the bonds, so a formally empty shell has one too.", "What a shell has below the lowest energy that is counted, as in the 2s bands of N, O and F, is left out, so its count can be short.", "Energies are from the valence-band top, and states are counted down to −12 eV, or −17 for Cs 5p. A shell may have gaps between its marks, so its centre is a mean and needn't be a level. Weight in a distant band can pull a mark far out, and the centre too.", "The U lowers the filled states of the shell that it acts on and raises the empty ones, so these figures depend on its size.", "In reality the 5f states of U are much changed by spin–orbit coupling and by correlation, which are left out, so their figures are only a rough guide.", "The shares of the highest filled and the lowest empty state are means over any states that are degenerate with them. Those within 0.3 eV can differ, since a flatter band nearby can outweigh that state.", "The rest of the states lies in shells that aren't named, such as most elements' outer s, or in no orbital, as between the atoms. Most metals' empty p shells aren't projected on, so their neighbours' counts and shares take in part of that weight.", "The empty d shell of Cs isn't projected on, so the other atoms' shares take in part of that weight.", "The d shell of U is wide enough to take in part of the neighbours' states, so its weight in the filled states can be too high.", "These states are calculated without spin–orbit coupling, which would split Cs 5p.", "The remaining notes are on the crystal's structure and ground state.", "The ground state's moments on uranium are the spins alone, without the orbital moments that spin–orbit coupling brings. The real moments on uranium, and their order, may be quite different, or they may vanish.", "In our tests on UO₂, CeO₂ and CeF₃, the gap in r²SCAN+U was about 1 to 3 eV too narrow (against the measured gaps in Chen and Kaltsoyannis, J. Phys. Chem. C 126, 11426, 2022; Lukens et al., Chemical Science, 2023; and Itoh et al., Journal of Luminescence, 2009).", "With spin–orbit coupling a gap in r²SCAN+U is usually too narrow, so it needn't be nearer the real one than the gap without.", "r²SCAN+U can choose the wrong magnetic order, or give one to a crystal that really has none.", "With a U, an order of the f orbitals can distort a crystal far more than it really does."], "caution": "The crystal's structure or ground state is in some doubt; see the notes after the results.", "structure": {"cell": {"a": 11.616, "b": 7.567, "c": 11.966, "beta": 107.44}, "sites": [["Cs", "2a", 0, 0, 0], ["Cs", "2a", 0.0304, 0, 0.5941], ["Cs", "2a", 0.3283, 0, 0.4366], ["Cs", "2a", 0.3634, 0, 0.0348], ["U", "2a", 0.6297, 0, 0.8283], ["U", "2a", 0.6808, 0, 0.5176], ["U", "2a", 0.7306, 0, 0.204], ["Si", "4b", 0.019, 0.2068, 0.2846], ["Si", "4b", 0.3406, 0.2058, 0.7505], ["O", "2a", 0.0639, 0, 0.3053], ["O", "2a", 0.2934, 0, 0.7332], ["O", "2a", 0.587, 0, 0.6443], ["O", "2a", 0.6737, 0, 0.003], ["O", "2a", 0.7751, 0, 0.4028], ["O", "4b", 0.0564, 0.2982, 0.4136], ["O", "4b", 0.0893, 0.2963, 0.2003], ["O", "4b", 0.2721, 0.2998, 0.8352], ["O", "4b", 0.3034, 0.2957, 0.6217], ["O", "4b", 0.3742, 0.2915, 0.2213], ["O", "4b", 0.4858, 0.2043, 0.813]], "relaxed_in": "r²SCAN+U (U = 1 eV on uranium)", "starting_structure": "a measured one from the Crystallography Open Database"}, "values": {"filled_shells": {"Cs 5p": {"electrons_per_atom": 5.9, "centre_eV": -8.73, "lower_mark_eV": -9.2, "upper_mark_eV": -7.8}, "U 6d": {"electrons_per_atom": 1.5, "centre_eV": -5.24, "lower_mark_eV": -7.6, "upper_mark_eV": -3.7}, "U 5f": {"electrons_per_atom": 2.6, "centre_eV": -2.31, "lower_mark_eV": -4.9, "upper_mark_eV": -0.1}, "Si 3p": {"electrons_per_atom": 0.9, "centre_eV": -6.25, "lower_mark_eV": -8.8, "upper_mark_eV": -4.1}, "O 2p": {"electrons_per_atom": 4.9, "centre_eV": -4.44, "lower_mark_eV": -7.2, "upper_mark_eV": -2.9}}, "shares_within_0.3_eV_of_the_valence_band_top_percent": {"U 5f": 92, "O 2p": 6, "the rest": 1}, "shares_within_0.3_eV_of_the_conduction_band_bottom_percent": {"U 5f": 86, "O 2p": 8, "Si 3p": 1, "U 6d": 1, "the rest": 4}, "shares_of_the_highest_filled_state_percent": {"U 5f": 89, "O 2p": 9, "U 6d": 1, "the rest": 1}, "shares_of_the_lowest_empty_state_percent": {"U 5f": 88, "O 2p": 5, "U 6d": 1, "Si 3p": 1, "the rest": 6}, "other_spins_edge_below_the_valence_band_top_eV": 2.31, "other_spins_edge_above_the_conduction_band_bottom_eV": 0.37, "top_and_bottom_have_opposite_spins": false}, "ground_state": {"method": "r²SCAN+U", "program": "dft", "energy_above_hull_meV_per_atom": 0, "magnetic_order": "ferromagnetic", "kind_of_order_is_decided_in_this_method": false}, "notes_on_the_results": {"notes": ["The highest energy at which Cs 5p holds most of the states is −8.37 eV, and the next band begins 0.35 eV above that.", "The remaining notes are on the crystal's structure and ground state.", "The crystal's relaxation began in space group C2/m with 28 atoms in the primitive cell, and didn't keep that symmetry.", "The magnetic order is undecided, since an order that lay near or below parallel spins in rougher runs has no final run on this structure.", "The electrons with a U may settle in several states, and this is the lowest that a search found in this cell."]}, "run_times": {"this_property": ["r²SCAN+U single point with density of states (28 atoms, 48 k-points, 405-point k-mesh for the density of states, spin-polarised): 4.6 min on 16 vCPUs (AMD EPYC)."]}}